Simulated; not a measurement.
{"step": "O–H → H on another O, sought towards the channel's middle, in a cell of charge +1", "site": "one of the stack's own O atoms", "place": "1.4 Å into the amorphous InGaZn₄O₇ from interface 2, amorphous InGaZn₄O₇ over amorphous Al₂O₃", "stack": "amorphous Al₂O₃ on amorphous InGaZn₄O₇", "series": ["a proton's hop in amorphous InGaZn₄O₇, towards the channel's middle, in a stack of amorphous Al₂O₃ on amorphous InGaZn₄O₇, by its depth at interface 2, amorphous InGaZn₄O₇ over amorphous Al₂O₃"], "model": "The clean cell has 273 atoms and is 11.0 × 11.0 Å in the plane. It repeats 14 Å of amorphous InGaZn₄O₇ and 11 Å of amorphous Al₂O₃, with no vacuum. The periodic stack has 14 Å of amorphous InGaZn₄O₇ and 11 Å of amorphous Al₂O₃, with two abrupt interfaces and no hydrogen. Both glasses were melted and quenched together, with walls to keep their cations from mixing, on the learned potential NEP89, and then annealed on the learned potential PET-MAD, while a restraint kept the layers from polarising along the normal. This one was chosen from 10 that r²SCAN relaxed, by their energies, gaps, built-in fields and odd coordinations. r²SCAN aged it by keeping whichever of 490 local disturbances lowered it, and relaxed its atoms and its period at a fixed area. The disorder of so small a cell leaves a built-in field of about 0.6 V/nm in the amorphous Al₂O₃, in r²SCAN. It is one model of many possible local structures.", "method": "Plane-wave PAW DFT in our DFT code, with waves that fade out about a cutoff of 510 eV and end at 561, the one k-point (¼, ¼, ¼) and 0.01 eV of Gaussian smearing. A model of springs sketched routes for this step, with its possible partners and the sides from which they meet. A learned potential followed those, and proposed 4 routes. The meta-GGA r²SCAN took a single point at each one's top, and relaxed the ends of each, with all atoms free in a fixed lattice. It ran a climbing-image nudged elastic band of five inner images on 1 of them. The screened hybrid HSE06 then relaxed that route's ends and band again. The values in the double range-separated hybrid HISS are single points on HSE06's structures. A charge's periodic images are removed by this study's own solution of Komsa and Pasquarello's model for layered dielectrics. A band edge is the bulk's in the same functional, lined up by the potential in its layer. Every functional's start, top and end were solved with a search for lower electronic states. This is one step at one site of one model, and another mechanism can be lower. The energies have no vibrations, tunnelling or temperature.", "known_errors": "Against 10 measured activation energies of H₂'s reaction with dangling bonds and of the H's loss, with zero-point terms, HSE06 was 0.35 eV off on average (16% of their size). That missed our marks, but beat predicting no change between like cases. The others' mean misses were: HISS 0.36 eV (17%), r²SCAN 0.39 eV (18%). At the Si and Ge of a channel, its barriers counted from H₂ in the gas were on average 0.33 eV too low (21%), and its energies to free an H atom 0.48 eV too high (18%). Some of the measured barriers count from H₂ dissolved in the oxide, which could move that first error by 0.1 eV (6%) either way. Those are all in Si, SiGe, SiC or SiO₂, and no other material's, passivant's or step's energy was checked. In 162 cases drawn at random, a wider search from another seed found a top over 0.1 eV lower in r²SCAN for 11, by up to 1.05 eV (65% of its barrier). In 124 cases, VASP's r²SCAN barrier on the same structures differed by 0.01 eV on average (0.9%).", "conventions": "The reaction energy is the end's less the start's. Each is this route's own local minimum, with the reactants or the products side by side, and their lowest form can lie well under it. Atoms keep their numbers in the clean stack, but for added ones and the site's own H, which follow those, and z runs across the layers. Each near atom is given in one periodic image, so a bond may cross the cell's edge. An IAO charge is an atom's charge in our DFT code's intrinsic atomic orbitals. This thin cell's gap is wider than the bulk's, so it can hold a carrier on atoms that it would leave in a thick layer.", "bonds_in_HSE06": {"broken": ["O226–H274"], "formed": ["In17–O226", "O139–H274"]}, "barrier_eV": {"HSE06": 0.19, "HISS": 0.24, "r²SCAN": 0.17}, "reverse_barrier_eV": {"HSE06": 0.68, "HISS": 0.7, "r²SCAN": 0.7}, "reaction_energy_eV": {"HSE06": -0.49, "HISS": -0.46, "r²SCAN": -0.52}, "agreement_of_the_functionals": {"spread_of_the_barrier": "0.07 eV, or 37% of HSE06's barrier", "all_give_the_reaction_energy_one_sign": true}, "paths": {"HSE06": {"distance_along_it_angstrom": [0.0, 0.56, 0.9, 1.26, 1.56, 1.94, 2.24], "uncorrected_energy_eV": [0.0, 0.19, -0.06, -0.29, -0.41, -0.49, -0.5], "lengths_angstrom": {"In17–O226": [2.83, 2.65, 2.66, 2.56, 2.44, 2.35, 2.33], "O139–H274": [1.77, 1.24, 1.01, 0.98, 0.97, 0.96, 0.96], "O226–H274": [0.98, 1.19, 1.55, 1.82, 2.03, 2.27, 2.36]}}, "r²SCAN": {"distance_along_it_angstrom": [0.0, 0.33, 0.62, 0.99, 1.38, 1.83, 2.22], "uncorrected_energy_eV": [0.0, 0.06, 0.18, -0.1, -0.34, -0.49, -0.52], "lengths_angstrom": {"In17–O226": [2.85, 2.72, 2.66, 2.66, 2.54, 2.39, 2.34], "O139–H274": [1.81, 1.57, 1.26, 1.01, 0.98, 0.97, 0.97], "O226–H274": [0.98, 1.02, 1.19, 1.58, 1.89, 2.2, 2.38]}}}, "hydrogen's_vibrations_in_r²SCAN": {"moving_atoms_with_all_others_held": ["H274"], "harmonic_modes_per_cm": {"start": [803, 1088, 3216], "top": ["1008i", 1447, 1483], "end": [553, 918, 3572]}, "zero_point_energy_to_add_eV": {"barrier": {"H": -0.135, "D": -0.095}, "reverse_barrier": {"H": -0.131, "D": -0.093}, "reaction_energy": {"H": -0.004, "D": -0.003}}}, "rates": {"about": "Estimates as (kT/h) exp(−barrier/kT), with any zero-point term above, and with no entropy or tunnelling. They are for atoms that already lie as at that end, so the supply of a reactant isn't in them. A barrier under 0.15 eV has none, nor has a path with no top between its ends, or an end that is held or that lies over a dip. The isotope ratio is from the harmonic partition functions of the modes above. An error of 0.1 eV is a factor of 18 at 125 °C, and of 6 at 400 °C.", "reverse at 125 °C": {"log10_per_second": {"HSE06": 6.0, "HISS": 5.7, "r²SCAN": 5.7}, "spread_in_decades": 0.3, "rate_over_that_with_D_for_every_moving_H": 3.6}, "reverse at 400 °C": {"log10_per_second": {"HSE06": 9.0, "HISS": 8.9, "r²SCAN": 8.9}, "spread_in_decades": 0.1, "rate_over_that_with_D_for_every_moving_H": 2.4}}, "electrons_in_HSE06": {"gap of amorphous InGaZn₄O₇, eV": 2.47, "start": {"iao_charges": {"H274": 0.35, "O139": -0.88, "O226": -1.0}}, "top": {"iao_charges": {"H274": 0.34, "O139": -0.84, "O226": -1.08}}, "end": {"iao_charges": {"H274": 0.35, "O139": -0.76, "O226": -1.13}}}, "ends_in_HSE06": {"start": [{"atom": "H274", "bonds_angstrom": {"O226": 0.981}}, {"atom": "O139", "bonds_angstrom": {"In17": 2.103, "In20": 2.17, "In21": 2.179}, "bond_angles_degrees": [98.8, 103.2, 148.7]}, {"atom": "O226", "bonds_angstrom": {"H274": 0.981, "Zn59": 2.009, "Zn26": 2.063}, "bond_angles_degrees": [89.7, 106.1, 129.1]}], "end": [{"atom": "H274", "bonds_angstrom": {"O139": 0.964}}, {"atom": "O139", "bonds_angstrom": {"H274": 0.964, "In17": 2.186, "In21": 2.236, "In20": 2.426}, "bond_angles_degrees": [86.7, 93.3, 94.0, 95.4, 103.7, 165.6]}, {"atom": "O226", "bonds_angstrom": {"Zn59": 1.955, "Zn26": 1.982, "In20": 2.198, "In17": 2.333}, "bond_angles_degrees": [88.8, 95.8, 100.0, 118.0, 125.1, 130.1]}]}, "near_atoms_in_HSE06_angstrom": {"start": {"H274": [-0.36, 0.2, -0.13], "O226": [-0.95, 0.27, -0.9], "O139": [1.29, -0.26, 0.31], "In20": [0.88, -1.06, -1.67], "In17": [1.32, 1.79, -0.18], "Zn59": [-2.5, -0.34, 0.23], "O97": [-1.81, -1.93, 1.06], "O240": [1.93, 0.94, -2.05], "Zn36": [-0.89, -1.08, 2.57], "Zn26": [-1.6, 1.96, -1.89], "O120": [1.14, -2.88, -0.22], "O260": [0.36, 2.79, 1.35], "In21": [2.21, -1.94, 1.35], "Zn33": [-1.32, 2.16, 2.18], "O85": [-0.31, 0.59, 3.3], "O84": [0.31, 2.88, -1.67], "O251": [-2.89, 1.16, 1.38], "O131": [0.93, -1.76, 3.06], "O135": [-0.15, -0.94, -3.57], "Ga11": [1.46, 0.1, 3.63], "O75": [2.98, 2.61, 0.75], "O108": [3.26, -0.48, 2.59], "O141": [-3.49, 1.97, -1.52], "Zn47": [3.99, 1.04, 1.47]}, "top, those over 0.1 Å from the start": {"H274": [0.0, 0.0, 0.0], "O226": [-0.81, 0.29, -0.82], "O139": [1.16, -0.24, 0.39], "Zn59": [-2.38, -0.31, 0.2], "Zn26": [-1.57, 1.86, -1.87]}, "end, those over 0.1 Å from the start": {"H274": [0.6, -0.39, 0.88], "O226": [-0.71, 0.43, -0.89], "O139": [1.47, -0.26, 0.49], "In20": [0.73, -1.02, -1.7], "In17": [1.08, 1.77, -0.22], "Zn59": [-2.23, -0.26, 0.13], "Zn36": [-0.92, -1.09, 2.67], "Zn26": [-1.63, 1.83, -1.95], "In21": [2.33, -2.1, 1.42], "O84": [0.34, 2.97, -1.75], "O75": [2.89, 2.53, 0.66], "O108": [3.33, -0.57, 2.62]}}, "run_times": ["r²SCAN relaxation in our DFT code (273 atoms): 41 s on 16 vCPUs (AMD EPYC).", "r²SCAN single point with a search for lower states in our DFT code, 4 runs (273 to 274 atoms): 156 to 196 s each on 16 vCPUs (AMD EPYC).", "sketches of the reaction's routes from a model of springs: 3 s on 2 vCPUs (AMD EPYC).", "searches for saddles and their ends with a learned potential, and not DFT (274 atoms): 27 s on one shared H100.", "r²SCAN single point in our DFT code, 4 runs (274 atoms): 59 to 66 s each on 16 vCPUs (AMD EPYC).", "r²SCAN relaxation of a reaction's end in our DFT code, 8 runs (274 atoms): 116 to 160 s each on 16 vCPUs (AMD EPYC, Intel Xeon).", "r²SCAN elastic band in our DFT code (274 atoms): 678 s on 16 vCPUs (AMD EPYC).", "HSE06 relaxation in our DFT code (273 atoms): 400 s on 16 vCPUs (AMD EPYC).", "HSE06 single point with a search for lower states in our DFT code (273 atoms): 607 s on 32 vCPUs (AMD EPYC).", "HSE06 relaxation of a reaction's end in our DFT code, 2 runs (274 atoms): 17 to 22 s each on one H100.", "HSE06 elastic band in our DFT code (274 atoms): 74 s on one H200.", "HSE06 single point with a search for lower states in our DFT code, 2 runs (274 atoms): 36 to 40 s each on one H200.", "HSE06 single point with a search for lower states in our DFT code (274 atoms): 39 s on one H100.", "HISS single point with a search for lower states in our DFT code, 3 runs (274 atoms): 55 to 66 s each on one H100.", "HISS single point with a search for lower states in our DFT code (273 atoms): 625 s on 32 vCPUs (AMD EPYC).", "r²SCAN displacements of hydrogen in our DFT code, 3 runs (274 atoms): 151 to 205 s each on 16 vCPUs (AMD EPYC)."]}